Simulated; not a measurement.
{"material": "amorphous Si₀.₉Ta₀.₁O₁.₂₅N₀.₅₃ on 4H-SiC", "family": "amorphous insulators on GaN and silicon carbide", "design": {"channel": "4H-SiC", "host": "Si", "guest": "Ta", "share": 0.1, "nitrogen": 0.3}, "what": "one cell of amorphous Si₀.₉Ta₀.₁O₁.₂₅N₀.₅₃", "formula": "Ta4N22O51Si37", "method": "Quenched from the melt with the learned potential PET-MAD, which also gave the vibrations, and relaxed with its cell in r²SCAN (our DFT code). The gap with vibrations is from one snapshot, so its difference from the gap at rest is noisy. A gap is at Γ. It passes over one filled level for every 20 anions, and up to as many empty ones that are spread over fewer than ten atoms. The optical permittivity is from r²SCAN in VASP.", "check_against_measurements": {"summary": "Barriers for holes were compared with 18 photoemission values from three groups, mostly of simple oxides on GaN. A change of insulator within one group's values was 0.63 eV off, against 1.03 eV for predicting no change, but among the metal oxides alone it was hardly better than predicting no change. Barriers for electrons failed the same check (1.6 eV off, no better than no change), and oxynitrides, the interface's own dipole and the other properties are unchecked.", "properties": {"barrier for holes": {"bar": "missed, with an error in a change of 0.63 eV, where 0.5 was allowed and predicting no change gives 1.03", "least_change_taken_as_resolved": "0.65 eV"}}, "failed": {"barrier for electrons": "an error in a change of 1.63 eV, against a bar of 0.50 and 1.60 for predicting no change"}}, "known_limit": "Against 12 measured cases on GaN and SiC, ten of this method's conduction edges were within about 0.8 eV, as often high as low. MgO's was about 3 eV too low, and that of an oxide of Al and Ti 1.5 eV too high. So a change in the barrier for electrons between insulators was no better than predicting none.", "caveats": ["By our own rule, a cell is partly crystallised if its cations' strongest Bragg peak is over half a perfect crystal's. Glassy ones have 0.15 to 0.4 of it, and some lie between.", "The hybrid's gaps of these glasses can miss those of real films by about 2 eV either way. Silica's is 9.9 eV against a measured 8.9 (Afanas'ev and Stesmans, 2000), and MgO's barriers on GaN are 2.3 eV for holes and 0.1 for electrons, against a measured 1.2 and 2.8 (Supardan and colleagues, 2019)."], "quench_ps": 13.8, "partly_crystallised": false, "density_g_cm3": 2.847, "optical_permittivity_zz": 2.631, "gap_ev": {"r2scan": 4.221, "hse06": 5.237, "dielectric_dependent_pbe0": 7.18, "dielectric_dependent_pbe0_with_vibrations": 6.398}, "cations": {"Si": {"anions_around": 3.973, "median_bond_angstrom": 1.648}, "Ta": {"anions_around": 6.0, "median_bond_angstrom": 2.049}}, "largest_force_left_ev_angstrom": 0.055, "structure_from_learned_potential": {"lattice_angstrom": [[11.904, 0.0, 0.0], [0.0, 11.904, 0.0], [0.0, 0.0, 11.904]], "sites_fractional": [["Ta", 0.7751, 0.4394, 0.5304], ["Si", 0.7262, 0.8962, 0.9841], ["Si", 0.0365, 0.1446, 0.2673], ["Si", 0.2276, 0.3051, 0.8623], ["Si", 0.9586, 0.8201, 0.6878], ["O", 0.3196, 0.3108, 0.3059], ["O", 0.1812, 0.4595, 0.3838], ["N", 0.1906, 0.6031, 0.7635], ["Si", 0.4121, 0.2371, 0.7375], ["O", 0.6383, 0.9053, 0.084], ["O", 0.7505, 0.5942, 0.1197], ["N", 0.0872, 0.4744, 0.1346], ["Si", 0.6599, 0.6578, 0.4601], ["O", 0.0799, 0.8026, 0.772], ["O", 0.5537, 0.0851, 0.1763], ["O", 0.4744, 0.2734, 0.1531], ["O", 0.4999, 0.8801, 0.2364], ["O", 0.3221, 0.8639, 0.1139], ["O", 0.1866, 0.459, 0.5947], ["Si", 0.1264, 0.9031, 0.8628], ["O", 0.0768, 0.6189, 0.9591], ["Si", 0.1092, 0.7989, 0.4893], ["Si", 0.8252, 0.7087, 0.1313], ["Si", 0.5753, 0.2111, 0.2214], ["O", 0.9563, 0.67, 0.148], ["O", 0.7455, 0.1058, 0.7551], ["Ta", 0.0244, 0.5631, 0.6395], ["N", 0.167, 0.9946, 0.7633], ["O", 0.0886, 0.1103, 0.1432], ["Si", 0.3893, 0.5879, 0.1356], ["O", 0.3395, 0.5928, 0.4779], ["Si", 0.1147, 0.5367, 0.8562], ["Si", 0.9666, 0.3875, 0.1083], ["O", 0.8815, 0.8957, 0.3726], ["O", 0.5374, 0.6458, 0.3844], ["N", 0.6783, 0.5954, 0.5845], ["N", 0.3383, 0.1138, 0.7294], ["Si", 0.7592, 0.8526, 0.3445], ["N", 0.5383, 0.4868, 0.7374], ["Si", 0.3413, 0.7947, 0.9951], ["O", 0.4685, 0.9217, 0.7341], ["Si", 0.3125, 0.9207, 0.4333], ["N", 0.6652, 0.9021, 0.8557], ["Si", 0.1275, 0.2009, 0.0503], ["Si", 0.231, 0.3274, 0.6155], ["N", 0.5532, 0.2462, 0.7253], ["O", 0.0008, 0.8395, 0.5608], ["O", 0.5567, 0.2145, 0.3566], ["N", 0.8258, 0.0, 0.9613], ["Si", 0.2059, 0.4249, 0.0762], ["Si", 0.9244, 0.9168, 0.0317], ["O", 0.6975, 0.7879, 0.448], ["O", 0.0183, 0.4777, 0.7823], ["N", 0.762, 0.3184, 0.4086], ["O", 0.3491, 0.6116, 0.2628], ["O", 0.9146, 0.4835, 0.0251], ["Si", 0.2103, 0.5474, 0.4861], ["O", 0.9032, 0.1724, 0.275], ["O", 0.5217, 0.6162, 0.1415], ["O", 0.5663, 0.7218, 0.7526], ["N", 0.8785, 0.9135, 0.7409], ["O", 0.3092, 0.9874, 0.3092], ["O", 0.5729, 0.3667, 0.5231], ["N", 0.2329, 0.8137, 0.9049], ["O", 0.6911, 0.9592, 0.2972], ["Ta", 0.3249, 0.9523, 0.6634], ["O", 0.0797, 0.815, 0.3526], ["O", 0.3354, 0.6635, 0.0367], ["Si", 0.8124, 0.2755, 0.2781], ["Si", 0.683, 0.1978, 0.679], ["Si", 0.2023, 0.1278, 0.782], ["N", 0.7341, 0.341, 0.6582], ["O", 0.9621, 0.9155, 0.1673], ["N", 0.9245, 0.4762, 0.5523], ["O", 0.1849, 0.4267, 0.9272], ["O", 0.0535, 0.0306, 0.3372], ["O", 0.3026, 0.7921, 0.6964], ["Si", 0.0089, 0.5758, 0.0673], ["Si", 0.9968, 0.9117, 0.3022], ["Si", 0.6352, 0.2591, 0.457], ["Si", 0.3958, 0.666, 0.3772], ["O", 0.3635, 0.3043, 0.8524], ["N", 0.2104, 0.8952, 0.5254], ["O", 0.7083, 0.2338, 0.1994], ["O", 0.0108, 0.2778, 0.0436], ["N", 0.2303, 0.2864, 0.1024], ["N", 0.1189, 0.6523, 0.519], ["O", 0.7644, 0.7562, 0.2457], ["O", 0.9325, 0.6818, 0.6849], ["O", 0.3656, 0.3225, 0.6365], ["N", 0.1784, 0.1793, 0.919], ["Si", 0.5397, 0.8427, 0.8183], ["Si", 0.5983, 0.9617, 0.1983], ["Si", 0.2153, 0.7366, 0.781], ["Si", 0.5854, 0.3765, 0.6674], ["N", 0.3395, 0.4571, 0.1132], ["O", 0.6119, 0.4251, 0.2367], ["O", 0.2054, 0.2668, 0.4965], ["O", 0.7305, 0.5681, 0.3818], ["N", 0.3519, 0.7985, 0.3638], ["N", 0.1698, 0.2704, 0.7328], ["O", 0.6642, 0.1586, 0.5472], ["Si", 0.5928, 0.6033, 0.697], ["Si", 0.3521, 0.3235, 0.1737], ["N", 0.8301, 0.8011, 0.025], ["O", 0.4613, 0.8149, 0.9304], ["Si", 0.7871, 0.9851, 0.8123], ["Ta", 0.6432, 0.5662, 0.2338], ["Si", 0.3657, 0.8804, 0.2423], ["Si", 0.2011, 0.3237, 0.3726], ["O", 0.0427, 0.9277, 0.9646], ["O", 0.8828, 0.3746, 0.2136], ["O", 0.3993, 0.9816, 0.5223], ["O", 0.1007, 0.2569, 0.3099]]}, "structure_after_r2scan": {"lattice_angstrom": [[11.834, 0.097, -0.09], [0.097, 12.069, 0.007], [-0.09, 0.007, 11.792]], "sites_fractional": [["Ta", 0.7747, 0.4386, 0.5328], ["Si", 0.7274, 0.8972, 0.9871], ["Si", 0.0404, 0.1464, 0.2678], ["Si", 0.2275, 0.3039, 0.8628], ["Si", 0.9535, 0.8179, 0.6852], ["O", 0.3233, 0.3102, 0.3054], ["O", 0.1838, 0.4601, 0.3811], ["N", 0.1864, 0.6057, 0.762], ["Si", 0.4125, 0.2344, 0.7378], ["O", 0.6447, 0.9077, 0.0907], ["O", 0.7525, 0.6041, 0.1195], ["N", 0.0872, 0.4706, 0.1351], ["Si", 0.6633, 0.6571, 0.4626], ["O", 0.077, 0.8059, 0.7686], ["O", 0.5492, 0.0824, 0.1811], ["O", 0.4786, 0.2741, 0.1504], ["O", 0.4947, 0.8769, 0.228], ["O", 0.3131, 0.8566, 0.1136], ["O", 0.1884, 0.4611, 0.5937], ["Si", 0.1251, 0.9043, 0.8602], ["O", 0.0767, 0.6166, 0.9607], ["Si", 0.1065, 0.7978, 0.4882], ["Si", 0.8307, 0.713, 0.135], ["Si", 0.5763, 0.2068, 0.2215], ["O", 0.9612, 0.6683, 0.1511], ["O", 0.7437, 0.1034, 0.7559], ["Ta", 0.0244, 0.5636, 0.6373], ["N", 0.1676, 0.9968, 0.7642], ["O", 0.0923, 0.1125, 0.143], ["Si", 0.3896, 0.5854, 0.1335], ["O", 0.3409, 0.5924, 0.4768], ["Si", 0.1145, 0.538, 0.8556], ["Si", 0.9655, 0.3877, 0.1074], ["O", 0.8807, 0.9106, 0.3749], ["O", 0.5394, 0.6486, 0.3854], ["N", 0.6779, 0.5937, 0.5881], ["N", 0.3381, 0.1131, 0.7275], ["Si", 0.7623, 0.8546, 0.3513], ["N", 0.537, 0.4864, 0.7381], ["Si", 0.3386, 0.7898, 0.9949], ["O", 0.4658, 0.9161, 0.7354], ["Si", 0.3081, 0.9186, 0.4323], ["N", 0.6619, 0.9015, 0.8586], ["Si", 0.1287, 0.2023, 0.0498], ["Si", 0.2311, 0.3297, 0.6146], ["N", 0.5541, 0.2469, 0.7267], ["O", 0.9963, 0.8375, 0.5582], ["O", 0.5564, 0.2177, 0.3566], ["N", 0.8245, 0.999, 0.9596], ["Si", 0.2067, 0.4242, 0.0754], ["Si", 0.9261, 0.9192, 0.0316], ["O", 0.7068, 0.7834, 0.4537], ["O", 0.0178, 0.4796, 0.7809], ["N", 0.7619, 0.3194, 0.4088], ["O", 0.3496, 0.6147, 0.2603], ["O", 0.9123, 0.4854, 0.0253], ["Si", 0.2111, 0.5481, 0.4838], ["O", 0.9066, 0.1744, 0.2771], ["O", 0.5222, 0.6126, 0.14], ["O", 0.5658, 0.7184, 0.7578], ["N", 0.871, 0.9087, 0.7387], ["O", 0.3037, 0.9833, 0.3064], ["O", 0.5714, 0.3688, 0.5224], ["N", 0.2302, 0.812, 0.9029], ["O", 0.6798, 0.9541, 0.3098], ["Ta", 0.3236, 0.9512, 0.6632], ["O", 0.0763, 0.8171, 0.3505], ["O", 0.3343, 0.6593, 0.0321], ["Si", 0.8129, 0.2754, 0.2784], ["Si", 0.6844, 0.1991, 0.6805], ["Si", 0.2024, 0.1285, 0.7805], ["N", 0.7336, 0.3395, 0.6601], ["O", 0.9638, 0.923, 0.1679], ["N", 0.9248, 0.4738, 0.5513], ["O", 0.1869, 0.4276, 0.9249], ["O", 0.0583, 0.0338, 0.3394], ["O", 0.2983, 0.7921, 0.6935], ["Si", 0.0088, 0.5736, 0.0689], ["Si", 0.9968, 0.9192, 0.3041], ["Si", 0.6362, 0.2623, 0.4574], ["Si", 0.3964, 0.6665, 0.3771], ["O", 0.364, 0.2996, 0.8546], ["N", 0.2064, 0.8941, 0.5239], ["O", 0.7093, 0.2275, 0.2003], ["O", 0.0109, 0.2795, 0.0421], ["N", 0.2337, 0.2872, 0.0979], ["N", 0.1183, 0.6523, 0.5159], ["O", 0.7764, 0.7615, 0.2517], ["O", 0.9313, 0.6813, 0.6808], ["O", 0.3664, 0.3226, 0.6374], ["N", 0.1765, 0.1802, 0.9171], ["Si", 0.5386, 0.8388, 0.8223], ["Si", 0.5938, 0.9595, 0.2029], ["Si", 0.2122, 0.7373, 0.7781], ["Si", 0.5831, 0.3762, 0.6682], ["N", 0.3405, 0.4563, 0.1139], ["O", 0.6256, 0.426, 0.2277], ["O", 0.2065, 0.2698, 0.4948], ["O", 0.7327, 0.5671, 0.3839], ["N", 0.3521, 0.798, 0.3648], ["N", 0.1705, 0.2713, 0.7309], ["O", 0.6649, 0.1615, 0.5474], ["Si", 0.5917, 0.6013, 0.7005], ["Si", 0.3552, 0.3235, 0.1724], ["N", 0.835, 0.8043, 0.0278], ["O", 0.4602, 0.813, 0.9345], ["Si", 0.7831, 0.9827, 0.8124], ["Ta", 0.6477, 0.566, 0.232], ["Si", 0.3609, 0.8766, 0.2412], ["Si", 0.2036, 0.3259, 0.37], ["O", 0.0433, 0.9304, 0.9634], ["O", 0.8802, 0.3728, 0.2111], ["O", 0.3953, 0.9801, 0.5215], ["O", 0.1038, 0.2592, 0.3058]]}, "run_times": ["r²SCAN and HSE06 on the channel's crystal in our DFT code (8 atoms): 8 s on 16 vCPUs (Intel Xeon).", "melt, quench and vibrations of the glass with PET-MAD, 6 runs (114 atoms): 1,003 to 2,229 s each on 4 vCPUs (AMD EPYC, Intel Xeon).", "r²SCAN relaxation of the glass in our DFT code, 6 runs (114 atoms): 125 to 352 s each on 16 vCPUs (AMD EPYC).", "levels of the glass in our DFT code, once with HSE06 and twice with dielectric-dependent PBE0, 6 runs (114 atoms): 180 to 346 s each on 16 vCPUs (AMD EPYC, Intel Xeon).", "melt and quench of the insulator on the channel with PET-MAD, 10 runs (290 atoms): 556 to 3,292 s each on 16 vCPUs (AMD EPYC, Intel Xeon).", "r²SCAN relaxation of the stack in our DFT code, 10 runs (386 atoms): 149 to 502 s each on 16 vCPUs (AMD EPYC, Intel Xeon)."]}